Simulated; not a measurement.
{"formula": "Ca2CoSbO6", "space_group": "P2_1/c", "property": "lattice thermal conductivity", "of": {"temperature_K": 600}, "method": {"name": "the phonons' Boltzmann equation with three-phonon, four-phonon and isotope scattering but none by spins, and wave-like tunnelling between branches, on forces from r²SCAN+U", "program": "The DFT code, phono3py 4.13 and FourPhonon 1.3, with our own scripts for the force constants", "known_error": "Our test against measurement left out runs that failed such a check."}, "notes": ["The crystal is taken as perfectly ordered, and any mixing of its elements on one kind of site, as in a solid solution, would usually lower the conductivity, and greatly if their masses differ widely.", "An element's sites are numbered in the order in which the structure lists them.", "Wavevectors q are in the reciprocal axes of the conventional cell.", "The values leave out spin–orbit coupling.", "The remaining notes are on the crystal's structure and ground state.", "In our tests on oxides, the gap in r²SCAN with a U missed measured ones by 0.5 eV on average, and was about as often too wide as too narrow.", "r²SCAN+U can choose the wrong magnetic order, or give one to a crystal that really has none."], "caution": "Some of these results are doubtful; see the notes after them.", "values": {"conductivity_W_per_m_K": null}, "structure": {"cell": {"a": 5.37, "b": 5.547, "c": 9.397, "beta": 124.2}, "sites": [["Ca", "4e", 0.235, 0.0523, 0.749], ["Co", "2a", 0, 0, 0], ["Sb", "2d", 0.5, 0, 0.5], ["O", "4e", 0.1583, 0.2009, 0.4518], ["O", "4e", 0.2465, 0.7035, 0.4534], ["O", "4e", 0.3462, 0.0274, 0.2544]], "relaxed_in": "r²SCAN+U (U = 2.3 eV on Co)", "starting_structure": "a calculated one from the Alexandria database"}, "ground_state": {"method": "r²SCAN+U", "program": "dft", "energy_above_hull_meV_per_atom": 39, "magnetic_order": "antiferromagnetic", "kind_of_order_is_decided_in_this_method": false}, "notes_on_the_results": {"notes": ["The conductivity isn't settled, since the fitted force constants miss the cubic forces by 26.8%, where the limit is 25%. That is a failure of the fit, which in a magnet or a metal can come of the electrons changing their state as the atoms move.", "The solution itself came to 3.25 W/(m K), as a mean over directions. That and the figures below may be far off, and count as no values. The force constants were fitted to the forces in 36 randomly displaced supercells, with Born charges found by perturbation theory with PBEsol+U, on the crystal as relaxed in that, with a U of 3.32 eV on Co.", "By direction, the solution came to 3.34 W/(m K) along a, 3.18 along b and 3.21 along c.", "The forces are those of the antiferromagnetic state that was calculated, at 0 K. Its spins or orbitals then have less symmetry than the crystal, so the fit averages the force constants over their domains, and misses the harmonic forces by 1.1%. Heat that the spins carry is left out, and so is their scattering of phonons. That scattering would lower the lattice's part, above all where the spins are disordered. In our test at 300 K, MnF₂, MnO and MnTe, and NiO and Fe₂O₃ with a U, came out at 0.7 to 1.4 times their measured conductivities, but Cr₂O₃ at 3.4 times.", "The heat capacity is 3.35 MJ/(m³ K). In displacements as large as classical thermal motion's, the cubic forces are 22% of the harmonic ones. The strongest bonds set that figure, which says little of a loosely held atom. Over all the modes, most of which carry little heat, the phonons' widths are on average 4.9% of their frequencies. Four-phonon collisions make 11% of the scattering of those that carry the heat.", "Half of the heat is carried by phonons below 81 cm⁻¹, and nine tenths below 279, in a spectrum that reaches 725. Half is carried by free paths of over 11 nm, in modes that hold 0.71% of the heat capacity. Half is carried by phonons that are faster than 3.6 km/s, and half by those that live longer than 2.6 ps. These medians follow whichever modes still carry the heat, so more scattering can raise them.", "By frequency, in steps of 50 cm⁻¹ from zero, the shares of the heat are 19, 44, 15, 6, 4, 2, 2, 1, 1 and 1%, with 4% above 500. By branch, counted from the lowest at each wavevector, the first 6 carry 17, 25, 26, 5, 3 and 1%, and the other 54 together 24%.", "These are the 8 modes with the largest shares of the heat on this mesh of 315 wavevectors, each with its number of equivalent wavevectors, its frequency, speed and lifetime, and their joint share: branch 3 at q = (1/9, 0, 0), ×2, 58 cm⁻¹, 6.9 km/s, 11 ps, 4.5%; branch 3 at q = (1/9, 0, −1/5), ×2, 57 cm⁻¹, 7.0 km/s, 9.1 ps, 3.6%; branch 3 at q = (0, 1/7, 0), ×2, 63 cm⁻¹, 7.0 km/s, 7.2 ps, 3.4%; branch 2 at q = (0, 1/7, 0), ×2, 39 cm⁻¹, 4.4 km/s, 14 ps, 2.8%; branch 3 at q = (0, 1/7, 1/5), ×4, 88 cm⁻¹, 6.7 km/s, 3.6 ps, 2.4%; branch 2 at q = (0, 0, 1/5), ×2, 37 cm⁻¹, 4.3 km/s, 13 ps, 2.0%; branch 3 at q = (1/9, 1/7, 0), ×4, 83 cm⁻¹, 6.7 km/s, 2.9 ps, 2.0%; branch 3 at q = (0, 0, 1/5), ×2, 58 cm⁻¹, 6.6 km/s, 5.2 ps, 1.9%. The modes nearest Γ also stand for the longer waves that the mesh misses, so their shares, and those of the lowest frequencies, depend on the mesh.", "It would be 10% higher without four-phonon scattering, the same with one isotope of each element, and the same by relaxation times, which treat every collision as resisting the flow. Tunnelling between modes gives 28% of it, or 0.91 W/(m K), which is left out of the shares of the heat above. Our own correction for the longest sound waves, which phono3py's mesh samples poorly, gives 11% of the conductivity. In grains of 100 nm, whose walls scatter every phonon, it is 2.85 W/(m K), or 88% as much. That includes 0.91 W/(m K) of tunnelling, which was calculated again with the walls' scattering added to the modes' widths. Of the heat in those grains, tunnelling aside, half is carried below 88 cm⁻¹ and nine tenths below 319, and the lowest three branches carry 62%. With tunnelling, the conductivity within such a grain is 2.91 W/(m K) along a, 2.80 along b and 2.83 along c. Tunnelling isn't calculated again for the mean values without four-phonon scattering and with one isotope of each element, but is held at 0.91 W/(m K).", "By the fitted force constants, the lowest optical mode at Γ is 113 cm⁻¹, with 42% of its kinetic energy on Sb, 27% on O (15% on O1 and 10% on O2) and 26% on Ca; and the lowest mode of the waves that double the cell, at q = (0, 0, 1/2), is 78 cm⁻¹, moving the atoms mostly along a, with 36% of its kinetic energy on Sb, 27% on O (10% on O2), 24% on Ca and 13% on Co. A mode can be low because its atoms are heavy, so these shares needn't show which atom is held most loosely.", "At 600 K its phonons are strongly damped. Heat then also shifts their frequencies, which is left out, and can change the value by a third or more.", "A separate calculation of its harmonic spectrum, by frozen waves, found no imaginary mode at its own wavevectors."]}, "run_times": {"this_property": ["Drawing of randomly displaced supercells: 4 s on 4 vCPUs (AMD EPYC).", "r²SCAN+U single point, 40 runs (spin-polarised): from 69 s (120 atoms, 6 k-points) to 22 min (200 atoms, 12 k-points) on 16 vCPUs (AMD EPYC), summing to 3.3 h.", "PBEsol+U single point, 3 runs (40 atoms, spin-polarised): from 17 s (24 k-points) to 66 s (90 k-points) on 16 vCPUs (AMD EPYC), summing to 1.7 min.", "PBEsol+U search for the lowest filling of the orbitals (40 atoms, 8 k-points, spin-polarised, light settings): 3.1 min on 4 vCPUs (AMD EPYC).", "PBEsol+U relaxation (40 atoms, 24 k-points, spin-polarised, 7 steps): 30 s on 16 vCPUs (AMD EPYC).", "PBEsol+U single point with band energies, 2 runs (40 atoms, 90 k-points, spin-polarised): 25 s (bands at 14 k-points) and 98 s (bands at 70 k-points) on 16 vCPUs (AMD EPYC).", "PBEsol+U DFPT permittivity and Born charges with their ground state (40 atoms, 48 k-points, further k-points of its own for the field's response, spin-polarised): 8.2 min on 16 vCPUs (AMD EPYC).", "phono3py and FourPhonon, phonon Boltzmann transport with three-phonon scattering and randomly sampled four-phonon processes, after a fit of force constants to given forces (20 atoms, 315 three-phonon q-points): 6.1 min on 16 vCPUs (AMD EPYC).", "Together these used 58 vCPU-hours."]}}